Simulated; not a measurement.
{"formula": "TlCoVCl6", "space_group": "C2", "property": "effective masses", "method": {"name": "r²SCAN+U+rVV10 without spin–orbit coupling or phonons, as the bare bands' conductivity masses, averaged over each edge's carriers at 300 K", "program": "The DFT code and BoltzTraP2 26.3.1"}, "notes": ["A carrier's mass is the harmonic mean over directions.", "The distance to the next band is the least at one k-point, among the states within 0.1 eV of the edge.", "The moments are held in their order, which a real crystal may have lost at 300 K. Another order, even of nearly the same energy, can halve or double a heavy mass.", "These masses can depend strongly on the U, and with the same U two codes differed by a quarter in one of our tests. Real carriers in such a crystal may hop as small polarons, which are left out.", "The remaining notes are on the crystal's structure and ground state.", "In our tests on five chlorides and bromides, the gap in r²SCAN with a U was up to 1.5 eV too narrow.", "r²SCAN+U+rVV10 can choose the wrong magnetic order, or give one to a crystal that really has none.", "With a U, an order of the d orbitals can distort a crystal far more than it really does."], "caution": "Some of these results are doubtful; see the notes after them.", "structure": {"cell": {"a": 6.291, "b": 10.858, "c": 6.94, "beta": 90.89}, "sites": [["Tl", "2a", 0, 0, 0], ["Co", "2b", 0, 0.669, 0.5], ["V", "2b", 0, 0.3331, 0.5], ["Cl", "4c", 0.1199, 0.4988, 0.703], ["Cl", "4c", 0.1823, 0.1903, 0.7008], ["Cl", "4c", 0.1894, 0.8184, 0.6975]], "relaxed_in": "r²SCAN+U+rVV10 (U = 2.3 eV on Co and 1 eV on V)", "starting_structure": "a calculated one from the Alexandria database"}, "values": {"electron_mass_mₑ": 14, "electron_masses_by_direction_mₑ": {"at 13° from the normal to the bc plane": 6.8, "at 13° from c": 25, "along b": 33}, "electron_density_of_states_mass_mₑ": 8.1, "effective_density_of_conduction_states_at_300_K_per_cm3": 5.7e+20, "distance_to_the_next_conduction_band_of_its_spin_eV": 1.13, "hole_mass_mₑ": 9.3, "hole_masses_by_direction_mₑ": {"at 2° from [10−1]": 5.2, "along b": 12, "at 8° from [101]": 20}, "hole_density_of_states_mass_mₑ": 9.0, "effective_density_of_valence_states_at_300_K_per_cm3": 6.7e+20, "distance_to_the_next_valence_band_of_its_spin_eV": 0.07}, "ground_state": {"method": "r²SCAN+U+rVV10", "program": "dft", "energy_above_hull_meV_per_atom": 35, "magnetic_order": "antiferromagnetic", "kind_of_order_is_decided_in_this_method": false}, "notes_on_the_results": {"notes": ["HSE06 puts a band edge in another valley, so the masses may differ from these.", "The gap of these bands, 1.50 eV, is well under HSE06's, 2.74, but HSE06 can overstate the gaps of such compounds, so either may be the nearer.", "The magnetic cell is twice as large as the crystal's primitive cell. That folds the bands, so the next band can be the same one, brought from another wavevector.", "The remaining notes are on the crystal's structure and ground state.", "The crystal's relaxation began in space group P312 with 9 atoms in the primitive cell, and didn't keep that symmetry.", "The magnetic order is undecided, since the lowest states are too close to rank with confidence.", "The gap depends on the order: in r²SCAN+U+rVV10 and on the same k-points, another state, with a net moment of 1.0 μB per formula unit, has a gap that is 0.18 eV narrower."], "on_the_method": {"known_error": "We have no test on magnets or on bands as narrow as its electrons' and holes', whose masses depend strongly on the functional and the U, and whose real carriers often hop as small polarons."}}, "run_times": {"this_property": ["r²SCAN+U+rVV10 single point with band energies, 4 runs (18 atoms, 96 k-points, spin-polarised): from 31 s (bands at 39 k-points) to 5.0 min (bands at 320 k-points) on 16 vCPUs (Intel Xeon), summing to 11 min.", "BoltzTraP2, band interpolation and Boltzmann transport (18 atoms, 10 bands, 243 irreducible k-points): 3 s on 4 vCPUs (Intel Xeon).", "Together these used 2.9 vCPU-hours."]}}